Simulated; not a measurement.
{"formula": "CsNa2CuBr4", "space_group": "Cmcm", "property": "refractive index and optical absorption", "method": {"name": "r²SCAN+rVV10 by independent particles, moved to HSE06's gap, without excitons, local fields, phonons or spin–orbit coupling", "program": "dft", "known_error": "In our tests on 54 crystals with direct gaps over 1.2 eV, it missed the refractive index measured below the gap by 3% on average, while Abbe numbers were about a quarter too high, and absorption near the edge was often only half the measured."}, "notes": ["The onsets share the error of HSE06's gap. In our tests on 80 compounds of Cu or Ag, HSE06 missed the measured gap by 0.35 eV on average, and was usually too narrow.", "The remaining notes are on the crystal's structure and ground state.", "r²SCAN binds monovalent Cu in halides too weakly against divalent Cu and the metal, by 0.3 to 0.5 eV for each Cu atom in our tests against measurement. So it makes the real CuCl, CuBr and CuI unstable, and halides with less Cu too stable.", "r²SCAN+rVV10 puts Cu's and Ag's filled d levels too high, so such a compound's gap is typically 1 to 2 eV too narrow, and can close."], "values": {"refractive_index_at_long_wavelengths": 1.75, "electronic_permittivity": 3.05, "refractive_index_at_589_nm": 1.78, "refractive_index_at_589_nm_by_polarisation": {"along a": 1.79, "along b": 1.77, "along c": 1.77}, "birefringence_at_long_wavelengths": 0.019, "birefringence_at_589_nm": 0.024, "abbe_number": 33, "onset_of_direct_absorption_at_1_per_μm_eV": 4.03, "onset_above_band_gap_eV": 0.09, "onset_of_direct_absorption_at_10_per_μm_eV": 4.8, "direct_absorption_at_589_nm_per_μm": 0, "efficiency_of_an_ideal_solar_cell_0.5_μm_thick_by_direct_absorption_percent": 0.0}, "structure": {"cell": {"a": 4.242, "b": 14.854, "c": 14.719}, "sites": [["Cs", "4c", 0, 0.1076, 0.25], ["Na", "8f", 0, 0.372, 0.0515], ["Cu", "4c", 0, 0.8301, 0.25], ["Br", "4a", 0, 0, 0], ["Br", "4c", 0, 0.4176, 0.25], ["Br", "8f", 0, 0.2568, 0.6106]], "relaxed_in": "r²SCAN+rVV10", "starting_structure": "a calculated one from the Alexandria database"}, "ground_state": {"method": "r²SCAN+rVV10", "program": "dft", "energy_above_hull_meV_per_atom": 24, "magnetic_order": "none"}, "notes_on_the_results": {"notes": ["Every transition is moved up by 1.25 eV, which makes the least direct gap 3.94 eV, as in HSE06. That is also its band gap.", "The transition across r²SCAN+rVV10's least direct gap, at Γ, is weak: its Kane energy 2|p|²/m is 0.64 eV, as a mean over polarisations (1.9 along a, 0.00 along b and 0.00 along c). The first transition at that point whose mean Kane energy is 1 eV or more lies 2.16 eV higher.", "Some polarisation reaches 1 per μm at 3.97 eV, and at 4.16 eV all of them do, a spread of 0.19 eV. By axis, it is first reached at 3.97 eV along a, 4.16 eV along b and 4.10 eV along c.", "Up to 11 eV, the mean ε₂, smoothed by 0.1 eV, has peaks of 0.65 at 4.8 eV and 4.3 at 8.6 eV."]}, "run_times": {"this_property": ["HSE06 single point with band energies (16 atoms, 24 k-points, bands at 3 k-points): 42 s on 16 vCPUs (Intel Xeon).", "r²SCAN+rVV10 single point with independent-particle optics (16 atoms, 48 k-points, 24-point k-mesh for the optics, 156 bands, k·p interpolation between the k-points): 2.7 min on 4 vCPUs (Intel Xeon).", "r²SCAN+rVV10 single point with independent-particle optics (16 atoms, 48 k-points, 1 k-point for the optics, 35 empty bands): 70 s on 4 vCPUs (Intel Xeon).", "Together these used 27 vCPU-minutes."]}}